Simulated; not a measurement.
{"formula": "ZrTeS", "space_group": "R3m", "property": "relaxed structure and formation energy", "method": {"name": "r²SCAN+rVV10", "program": "dft", "known_error": "On layered crystals in our tests, it missed measured formation enthalpies by 0.08 eV per atom and volumes by 1.9% on average. Its competing phases and elements may have used any of our builds. Put on one zero, their energies agreed within 0.13 meV per atom in nine of ten, but about one magnetic run in fifty ended in another state."}, "notes": ["A learned potential took the relaxation's first steps, and DFT finished it. No distortion of lower symmetry was looked for, except any that an order of spins or orbitals brings, so the crystal may be unstable against one.", "The values with spin–orbit coupling rest on a further run, with no atom moved. All the others leave it out.", "The hull is built from a list of measured and predicted phases of these elements, in the same method. Most of those were relaxed by a learned potential and then loosely by DFT, which in a few left the potential's cell as it was.", "In our tests the cohesive energies of 22 transition metals missed by 0.4 eV per atom on average, and a compound carries its elements' errors in proportion.", "The formation energy is relative to ω-Zr (lower in r²SCAN+rVV10 than its usual form), trigonal Te and orthorhombic S₈."], "caution": "Some of these results are doubtful; see the notes after them.", "values": {"formation_energy_eV_per_atom": -1.412, "energy_above_hull_meV_per_atom": 15, "cohesive_energy_eV_per_atom": 5.27, "band_gap_eV": 0.0, "states_at_fermi_level_per_eV_per_atom": 0.06, "unenhanced_sommerfeld_coefficient_mJ_per_K2_per_mol_of_atoms": 0.15, "density_g_per_cm3": 5.05, "volume_Å3_per_atom": 27.51, "magnetic_order": "none", "formation_energy_with_spin_orbit_eV_per_atom": -1.409, "band_gap_with_spin_orbit_eV": 0.0, "states_at_fermi_level_with_spin_orbit_per_eV_per_atom": 0.12, "dimensions_of_bonding": 2, "is_polar": true, "nearest_neighbours_Å": {"Zr–S": 2.56, "Zr–Te": 2.92}, "neighbours": {"Zr": "3 S at 2.56 Å and 3 Te at 2.92 Å [ZrS₃Te₃ octahedron, angles 82 to 97°]", "Te": "3 Zr at 2.92 Å", "S": "3 Zr at 2.56 Å"}, "shortest_distances_of_other_pairs_Å": {"Zr–Zr": 3.84}, "lowest_mixture_of_other_formulas": [{"formula": "ZrS2", "space_group": "P-3m1", "share_of_atoms": 0.5, "formation_energy_eV_per_atom": -1.796, "structure_is_from": "the Materials Project"}, {"formula": "ZrTe2", "space_group": "P-3m1", "share_of_atoms": 0.5, "formation_energy_eV_per_atom": -1.057, "structure_is_from": "the Materials Project"}], "energy_above_that_mixture_meV_per_atom": 15}, "structure": {"cell": {"a": 3.839, "c": 19.401}, "sites": [["Zr", "3a", 0, 0, 0], ["Te", "3a", 0, 0, 0.2355], ["S", "3a", 0, 0, 0.7324]], "relaxed_in": "r²SCAN+rVV10", "before_relaxation": {"source": "a calculated one from the Alexandria database", "space_group": "R3m", "cell": {"a": 3.824, "c": 21.491}, "sites": [["Zr", "3a", 0, 0, 0], ["Te", "3a", 0, 0, 0.2429], ["S", "3a", 0, 0, 0.7274]]}}, "notes_on_the_results": {"notes": ["The states at the Fermi level are averaged over about 0.1 eV. Its bands overlap so little that this average may be what gives it most of them, so they and the Sommerfeld coefficient are only rough.", "Through its 3 Te and 3 S, Zr shares edges with 6 Zr.", "The strongest bonds, judged by their lengths, form layers, and the shortest contact between those is Te–S at 3.97 Å.", "Another structure of this formula, one built by analogy with a form of TiTeS, in space group P3m1, lies 7 meV per atom below the crystal. That structure has a formation energy of −1.419 eV per atom and 26.9 Å³ per atom, and is listed with 3 atoms in its primitive cell. On its own mesh of k-points, that structure's gap is zero in r²SCAN+rVV10.", "No lower state came from starting with parallel spins.", "It has no gap, as the valence and conduction bands overlap, by at least 0.03 eV.", "With spin–orbit coupling it has no gap, as the valence and conduction bands overlap by at least 0.26 eV. Without it there is none, as they overlap by at least 0.03 eV. The two overlaps come from different k-points, so a change in them needn't all be the coupling's.", "Its bands, in r²SCAN+rVV10, touch or overlap only slightly, and that functional can close a real gap."]}, "run_times": {"relaxation_and_ground_state": ["The learned potential PET-MAD, first guess at the structure, which DFT may not use (3 atoms): 12 s on 4 vCPUs (AMD EPYC).", "r²SCAN+rVV10 single point, 4 runs (3 atoms): from 6 s (400 k-points, light settings) to 9 s (400 k-points, spin-polarised, light settings) on 4 vCPUs (AMD EPYC), summing to 28 s.", "r²SCAN+rVV10 relaxation (3 atoms, 500 k-points, 7 steps): 15 s on 4 vCPUs (AMD EPYC).", "r²SCAN+rVV10 relaxation (3 atoms, 2,916 k-points, 6 steps): 13 s on 16 vCPUs (AMD EPYC).", "r²SCAN+rVV10 single point with band energies, 2 runs (3 atoms, 500 k-points): 6 s (bands at 15 k-points) and 11 s (bands at 300 k-points) on 4 vCPUs (AMD EPYC).", "r²SCAN+rVV10 single point with band energies (3 atoms, 500 k-points, bands at 968 k-points): 9 s on 16 vCPUs (AMD EPYC).", "r²SCAN+rVV10 single point with density of states (3 atoms, 1,728 k-points): 13 s on 4 vCPUs (AMD EPYC).", "r²SCAN+rVV10+SOC single point with density of states (3 atoms, 1,728 k-points): 15 s on 16 vCPUs (AMD EPYC).", "r²SCAN+rVV10+SOC single point with band energies (3 atoms, 1,728 k-points, bands at 9 k-points): 10 s on 16 vCPUs (AMD EPYC).", "Together these used 18 vCPU-minutes."]}}